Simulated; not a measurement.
{"formula": "SrMnO3", "space_group": "Pm-3m", "property": "effective masses", "method": {"name": "r²SCAN+U without spin–orbit coupling or phonons, as the bare bands' conductivity masses, averaged over each edge's carriers at 300 K", "program": "The DFT code and BoltzTraP2 26.3.1", "known_error": "We have no test on magnets, whose masses depend strongly on the functional and the U."}, "notes": ["The distance to the next band is the least at one k-point, among the states within 0.1 eV of the edge.", "The moments are held in their order, which a real crystal may have lost at 300 K. Another order, even of nearly the same energy, can halve or double a heavy mass.", "These masses can depend strongly on the U, and with the same U two codes differed by a quarter in one of our tests. Real carriers in such a crystal may hop as small polarons, which are left out.", "The remaining notes are on the crystal's structure and ground state.", "In our tests on oxides, the gap in r²SCAN with a U missed measured ones by 0.5 eV on average, and was about as often too wide as too narrow.", "r²SCAN+U can choose the wrong magnetic order, or give one to a crystal that really has none."], "caution": "Some of these results are doubtful; see the notes after them.", "structure": {"cell": {"a": 3.798}, "sites": [["Sr", "1a", 0, 0, 0], ["Mn", "1b", 0.5, 0.5, 0.5], ["O", "3c", 0, 0.5, 0.5]], "relaxed_in": "r²SCAN+U (U = 1.7 eV on Mn)", "starting_structure": "a calculated one from the Materials Project"}, "values": {"electron_mass_mₑ": 0.4, "electron_density_of_states_mass_mₑ": 3.5, "effective_density_of_conduction_states_at_300_K_per_cm3": 1.6e+20, "distance_to_the_next_conduction_band_of_its_spin_eV": 0.0, "hole_mass_mₑ": 1.8, "hole_density_of_states_mass_mₑ": 5.1, "effective_density_of_valence_states_at_300_K_per_cm3": 2.9e+20, "distance_to_the_next_valence_band_of_its_spin_eV": 0.0}, "ground_state": {"method": "r²SCAN+U", "program": "dft", "energy_above_hull_meV_per_atom": 40, "magnetic_order": "antiferromagnetic"}, "notes_on_the_results": {"notes": ["Two bands of one spin meet at the conduction bottom.", "Three bands of one spin meet at the valence top.", "The gap of these bands, 0.83 eV, is well under HSE06's, 1.91, but HSE06 can overstate the gaps of such compounds, so either may be the nearer.", "The magnetic cell is twice as large as the crystal's primitive cell. That folds the bands, so the next band can be the same one, brought from another wavevector.", "The remaining notes are on the crystal's structure and ground state.", "The crystal lies 40 meV per atom above another structure of this formula, one from the Materials Project in space group C222_1."]}, "run_times": {"this_property": ["r²SCAN+U single point with band energies, 2 runs (10 atoms, 7×7×7 k-mesh, spin-polarised): 7 s (bands at 29 k-points) and 7 s (bands at 1 k-point) on 4 vCPUs (AMD EPYC).", "r²SCAN+U single point with band energies, 5 runs (10 atoms, 7×7×7 k-mesh, spin-polarised): from 8 s (bands at 239 k-points) to 16 s (bands at 320 k-points) on 16 vCPUs (AMD EPYC), summing to 57 s.", "BoltzTraP2, band interpolation and Boltzmann transport (10 atoms, 16 bands, 571 irreducible k-points): 28 s on 4 vCPUs (Intel Xeon).", "Together these used 18 vCPU-minutes."]}}